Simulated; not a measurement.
{"material": "bilayer Mn(OH)₂", "family": "bilayers of layered halides, oxides and other crystals", "design": {"layer": "Mn(OH)2"}, "joint": "bilayer Mn(OH)₂", "method": "Two layers in vacuum, at 0 K, with their atoms and lattice relaxed in r²SCAN+rVV10 (PAW, 500 eV, and 700 eV for the lattice). They are also pressed up to 1.2 Å closer and relaxed again, and the lower minimum is kept. Stiffnesses are those between the layers' centres of mass, with each plane of atoms free to move as a whole, and that for shear is the mean of two directions. The parted layers keep the joint's lattice. Where a crystal has two unlike gaps that alternate, only one is calculated. Band gaps are found on a k-mesh, where any spin–orbit shift is r²SCAN's, and any shift to HSE06 is interpolated from a mesh that may be coarser. Energies and forces have no spin–orbit coupling or dipole correction. No other stacking, magnetic order or charge-density wave is sought.", "check_against_measurements": {"summary": "The gap was compared with those of 43 bulk crystals (Crystallography Open Database), 36 of them with halogens outermost. On the 40 that gave a value it was 0.02 Å too wide on average, and 0.11 Å off in a change between two of them, against 1.0 Å for predicting none. Only three had gaps under 2 Å, which came out about 0.16 Å too narrow, and without them the error is 0.09 Å against 0.46. All but one had at most 8 atoms in a layer's cell, as only half of the list does. The comparison leaves out hydroxides, which are unchecked, and five layers with pnictogens outermost that had been compared earlier, one of which was 1.1 Å wider than its bulk crystal. The stiffnesses were compared with 13 crystals' each, nearly all from a bulk crystal's elastic constants or vibrations, which needn't be a bilayer's. A change in the shear stiffness was off by a factor of 2.3, against 2.7 for predicting none, and one in the normal stiffness by a factor of 2.6, which is no better than predicting none. Without that same pnictogen the factors are 1.5 and 1.9. The work of separation is unchecked.", "properties": {"gap between the layers": {"bar": "met", "least_change_taken_as_resolved": "0.35 Å"}}, "failed": {"normal stiffness": "an error in a change of 0.96 in the logarithm, against a bar of 0.25 and 0.88 for predicting no change"}}, "start": "The layers began as they lie in a library's structure of the crystal, in space group 164, which a learned potential had relaxed. Their gap began at 0.48 Å. Once relaxed, they were pressed 1.2 Å closer and relaxed again, which led to the same energy, within 0.002 J/m².", "spins": "The spins began parallel. In one layer as it began, they lower the cell's energy by 3.01 eV. The cell's moment is 10.00 μB.", "k_mesh": [19, 19], "values": {"normal_stiffness_GPa_per_nm": 156.2, "breathing_mode_per_cm": 74.9, "breathing_mode_share_of_rigid_motion": 1.0, "shear_stiffness_GPa_per_nm": 58.3, "shear_modes_per_cm": [45.6, 45.7], "gap_between_outermost_nuclei_angstrom": 0.523, "nearest_atoms": "H–H", "nearest_distance_angstrom": 1.98, "work_of_separation_J_per_m2": 0.578, "rigid_pull_angstrom_and_J_per_m2": [[-0.3575, 0.1619], [-0.1775, 0.0326], [0.0025, 0.0], [0.1825, 0.0228], [0.3625, 0.0735], [0.5425, 0.1349], [0.7225, 0.1969], [0.9025, 0.2545], [1.0825, 0.3053]], "one_layer_as_it_lies_in_the_joint": {"method": "HSE06 without spin–orbit coupling", "band_gap_eV": 2.09}, "bilayer": {"method": "HSE06 without spin–orbit coupling", "band_gap_eV": 2.15}}, "structure_before_relaxing": {"lattice_angstrom": [[3.25, 0.0, 0.0], [-1.625, 2.8146, 0.0], [0.0, 0.0, 22.68]], "symbols": ["Mn", "O", "O", "H", "H", "Mn", "O", "O", "H", "H"], "positions_angstrom": [[0.0, 0.0, 9.1], [0.0, 1.876, 10.112], [1.625, 0.938, 8.088], [0.0, 1.876, 11.098], [1.625, 0.938, 7.102], [0.0, 0.0, 13.58], [0.0, 1.876, 14.592], [1.625, 0.938, 12.568], [0.0, 1.876, 15.578], [1.625, 0.938, 11.582]], "layer": [0, 0, 0, 0, 0, 1, 1, 1, 1, 1]}, "structure": {"lattice_angstrom": [[3.3023, 0.0, 0.0], [-1.6511, 2.8598, 0.0], [0.0, 0.0, 22.68]], "symbols": ["Mn", "O", "O", "H", "H", "Mn", "O", "O", "H", "H"], "positions_angstrom": [[0.0, 0.0, 9.038], [0.0, 1.907, 10.112], [1.651, 0.953, 7.975], [0.0, 1.907, 11.077], [1.651, 0.953, 7.015], [0.0, 0.0, 13.639], [0.0, 1.907, 14.703], [1.651, 0.953, 12.565], [0.0, 1.907, 15.663], [1.651, 0.953, 11.6]], "layer": [0, 0, 0, 0, 0, 1, 1, 1, 1, 1]}, "run_times": ["r²SCAN+rVV10 single points (5 atoms): 11 s on 4 vCPUs (Intel Xeon).", "r²SCAN+rVV10 single points (5 atoms): 5 s on 16 vCPUs (AMD EPYC).", "r²SCAN+rVV10 relaxation of the lattice in the DFT code, 2 runs (10 atoms): 91 to 93 s each on 16 vCPUs (AMD EPYC, Intel Xeon).", "r²SCAN+rVV10 relaxation, 3 runs (5 to 10 atoms): 18 to 28 s each on 16 vCPUs (AMD EPYC, Intel Xeon).", "r²SCAN+rVV10 single points, 35 runs (10 atoms): 12 to 123 s each on 16 vCPUs (AMD EPYC, Intel Xeon).", "r²SCAN+rVV10 band edges, 4 runs (5 to 10 atoms): 5 to 11 s each on 16 vCPUs (AMD EPYC).", "HSE06 band edges, 2 runs (5 to 10 atoms): 89 to 129 s each on 16 vCPUs (AMD EPYC, Intel Xeon)."]}